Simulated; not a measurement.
{"property": "hyperfine couplings of a paramagnetic defect, as ESR and ENDOR would see them", "host": "4H-SiC", "formula": "SiC", "defect": "F on a site of C next to Mg on a site of Si", "symbol": "F_C–Mg_Si", "charge": 0, "spin_S": "1/2", "lies_on": "the hexagonal site of C and the quasi-cubic site of Si", "method": "Every coupling is calculated by DFT, and not measured, in the plane-wave PAW program VASP 6.6.1 (a patched build), with the tensors as in Szász, Hornos, Marsman and Gali (Phys. Rev. B 88, 075202). Each is under its method's name: the screened hybrid HSE06; DD-PBE0, an unscreened hybrid with a share of 1/ε∞ = 0.151 of exact exchange (with ε∞ from r²SCAN in our DFT code); the meta-GGA r²SCAN; or the GGA PBEsol. With less exact exchange a trapped carrier tends to spread further. The cell has 160 sites, on r²SCAN's lattice from our DFT code, with the Γ point alone, a cutoff of 405 eV and the PAW files C, F, Mg_pv and Si_GW. The starting structure and the spin came from an earlier search over sites, shapes and spins, in r²SCAN and HSE06 in our DFT code. HSE06 relaxed it at that spin, aiming at forces under 0.05 eV/Å. Each method was then made self-consistent at that one structure and spin, from HSE06's orbitals. To show the one k-point's error, which is probably smaller in the hybrids, PBEsol was also run on a 2×2×2 Monkhorst–Pack mesh. The contact term includes VASP's perturbative term for the core's polarisation at C and F, which VASP finds with a GGA's potential in every method. It leaves out the frozen core's polarisation at Mg and Si. The calculation is scalar-relativistic, with no spin–orbit coupling, and so has no g shift and no orbital term. It has no vibrations either. Nuclear spins, moments and abundances are from EasySpin's table, after Stone (IAEA INDC(NDS)-0658 and 0650).", "lab_check": "For nuclei other than transition-metal guests' own, the method passed its check against 73 measured couplings of 45 centres: HSE06's median error in a coupling's size was 7%, with 65 within 30%. DD-PBE0's was 7%, r²SCAN's 10% and PBEsol's 19%. HSE06's median error in 16 measured quadrupole couplings' sizes was 8%, and 58 of 71 centres had the point group of their source's model. Signs weren't checked, and many of the measured values were read from abstracts or from others' tables. Another 8 measured centres have no finished calculation.", "known_error": "In tests in HSE06 on a few centres, the largest coupling of the atom with the most spin changed by up to 7% in a cell twice as large (5 centres, in SiC, AlN, Si₃N₄ and HfO₂), by up to 3% with a higher cutoff and finer grids (9 centres), and by under 1% when relaxed further (10). In the first two of those tests, weaker couplings changed by up to 11% and 6%. All of those were at the Γ point. For five more centres in smaller cells of InGaZnO₄, In₂O₃ and ZnO, three of them at a mean-value point, the higher cutoff and finer grids changed none by over 4%. In narrower gaps the spin reaches further, and the errors are larger: for Se⁺ in Si, in PBEsol, 512 sites on a mesh changed the nearest Si's coupling by about 20%, and a weaker one by over a factor of two. Each PAW file was tested on a few small radicals or free ions, against all-electron X2C in PySCF in the same functional, with the coupling's operator by our own code. Each isotope below has VASP's error in a for the worst test with s-like spin, and for the worst with pure p or d spin, whose a comes from polarisation alone, where there was such a test. Those errors are percentages of the all-electron HSE06 value, and a positive one lies on the side away from zero. With p or d spin, much of r²SCAN's and PBEsol's difference from HSE06 in a is this error in the core's treatment, so b and the atoms' spins compare the functionals more fairly. The field gradients weren't tested in that way. Quadrupole couplings of B, Zn, Ga, Ge and In may be somewhat off. Searching 61 defects again, with three times the random moves, found a lower state at 7 of their 183 stable charges (4%).", "definitions": "Couplings are for H = S·A·I, with the state's whole spin S, and include the sign of the isotope's magnetic moment. The isotropic part a is the contact term. The axial part b is half of the dipolar principal value of largest size, so an axial tensor has a + 2b along its axis and a − b across it. At g = 2, 28.0 MHz splits a line by 1 mT. Vzz is the electric field gradient's principal value of largest size, and η is |Vxx − Vyy|/|Vzz|. In the methods other than HSE06, b and Vzz are from the principal values whose axes lie nearest to HSE06's. An atom's spin is the net spin, in electrons, of all the space that is nearer to it than to any other atom, so a vacancy's is shared among its neighbours. The parts by angular momentum are those within its PAW sphere, which misses much of a diffuse orbital and can take in some of a neighbour's. Places are in Å from the defect's middle. They and the axes are in the Cartesian frame of the primitive cell below. A small v is a vacancy.", "notes": ["In the search this charge was never the lowest, at any Fermi level in the gap, so it would be seen only out of equilibrium, as after light or irradiation."], "structure_in_HSE06": {"in_words": "One Mg lies on a 4-fold site of Si, with 1 F at 2.06 Å and 3 C at 2.06 to 2.07 Å. One F lies 0.56 Å from a 4-fold site of C, with 2 Si at 1.80 to 2.03 Å and 1 Mg at 2.06 Å. Those two atoms are 2.06 Å apart.", "atoms_as_element_x_y_z_spin": ["Mg 0.21 0.88 0.50 0.03", "F -0.21 -0.88 -0.50 0.11", "Si 0.14 -0.91 -2.26 0.01", "Si -1.58 -1.92 0.58 0.04", "C 1.90 1.81 -0.19 0.00", "C 0.20 0.83 2.57 0.01", "C -1.51 1.82 -0.18 0.00", "Si 1.93 -1.89 0.63 0.45"]}, "spin_on_all_atoms_by_element": {"HSE06": {"C": 0.23, "F": 0.11, "Mg": 0.03, "Si": 0.63}, "DD-PBE0": {"C": 0.23, "F": 0.11, "Mg": 0.03, "Si": 0.63}, "r²SCAN": {"C": 0.22, "F": 0.11, "Mg": 0.03, "Si": 0.64}, "PBEsol": {"C": 0.26, "F": 0.1, "Mg": 0.03, "Si": 0.61}, "PBEsol on the mesh": {"C": 0.26, "F": 0.1, "Mg": 0.03, "Si": 0.61}}, "isotopes": {"¹⁹F": {"I": "1/2", "γ/2π_MHz/T": 40.078, "natural_abundance_percent": 100.0, "tests_on_radicals": {"with s-like spin": {"all_electron_a_in_HSE06_MHz": 999, "VASP's_error_percent": {"HSE06": -1, "r²SCAN": 7, "PBEsol": 0}}, "with pure p spin": {"all_electron_a_in_HSE06_MHz": 153, "VASP's_error_percent": {"HSE06": 32, "r²SCAN": 205, "PBEsol": 59}}, "VASP's_error_in_b_in_HSE06_percent": 1}}, "²⁵Mg": {"I": "5/2", "γ/2π_MHz/T": -2.608, "Q_barn": 0.199, "natural_abundance_percent": 10.0, "tests_on_radicals": {"with s-like spin": {"all_electron_a_in_HSE06_MHz": -177, "VASP's_error_percent": {"HSE06": 0, "r²SCAN": -6, "PBEsol": 0}}, "VASP's_error_in_b_in_HSE06_percent": 1}}, "²⁹Si": {"I": "1/2", "γ/2π_MHz/T": -8.465, "natural_abundance_percent": 4.6832, "tests_on_radicals": {"with s-like spin": {"all_electron_a_in_HSE06_MHz": -416, "VASP's_error_percent": {"HSE06": 1, "r²SCAN": -5, "PBEsol": 2}}, "with pure p spin": {"all_electron_a_in_HSE06_MHz": -145, "VASP's_error_percent": {"HSE06": 3, "r²SCAN": -15, "PBEsol": 8}}, "VASP's_error_in_b_in_HSE06_percent": -1}}, "¹³C": {"I": "1/2", "γ/2π_MHz/T": 10.708, "natural_abundance_percent": 1.07, "tests_on_radicals": {"with s-like spin": {"all_electron_a_in_HSE06_MHz": 288, "VASP's_error_percent": {"HSE06": 1, "r²SCAN": 9, "PBEsol": 5}}, "with pure p spin": {"all_electron_a_in_HSE06_MHz": 83.2, "VASP's_error_percent": {"HSE06": 5, "r²SCAN": 40, "PBEsol": 19}}, "VASP's_error_in_b_in_HSE06_percent": 3}}}, "about_the_shells": "No symmetry was imposed on the runs. The approximate point group has those of the crystal's operations that keep the nearby atoms within 0.07 Å (0.2 Å in a flexible network, if its bonds match), and the main spins and their couplings within 15%, in HSE06 or on a mesh if one was run. Spins and tensors are averaged over it, since the supercell and its k-point often have less symmetry than the defect. Where they split like nuclei by more than that, the group found is too low. A shell is the nuclei of one element that lie about as far from the defect's middle and whose principal values match within about 5% of the largest, by symmetry or by chance. Its values are their mean, and its place, neighbours and axis are those of one of them. Only the defect's own atoms, those with the most spin and the most strongly coupled are given, and none that lies nearly as close to the defect's image in the next cell. The values are for one frozen structure, whose spin can be gathered on fewer atoms than ESR finds. A real centre that hops or tunnels between like distortions shows their average, and one on another of the host's sites may differ.", "approximate_point_group": "C1", "shells": [{"nucleus": "¹⁹F", "count": 1, "role": "the defect's own", "place_Å": "-0.21 -0.88 -0.50", "from_the_nearest_atom_with_the_most_spin_Å": 2.62, "neighbours": "2 Si at 1.80 to 2.03 Å and 1 Mg at 2.06 Å", "spin_on_each_atom": {"HSE06": 0.112, "DD-PBE0": 0.11, "r²SCAN": 0.11, "PBEsol": 0.104, "PBEsol on the mesh": 0.105}, "spin_in_its_sphere_in_HSE06": {"s": 0.012, "p": 0.023}, "isotropic_a_MHz": {"HSE06": 1279, "DD-PBE0": 1294, "r²SCAN": 1273, "PBEsol": 1327, "PBEsol on the mesh": 1299}, "core's_part_of_a_in_HSE06_MHz": -16.0, "axial_b_MHz": {"HSE06": 62.9, "DD-PBE0": 60.8, "r²SCAN": 65.0, "PBEsol": 53.6, "PBEsol on the mesh": 57.0}, "principal_values_in_HSE06_MHz": [1405, 1220, 1213], "axis_of_b_in_HSE06": "0.70 -0.40 0.60"}, {"nucleus": "²⁵Mg", "count": 1, "role": "the defect's own", "place_Å": "0.21 0.88 0.50", "from_the_nearest_atom_with_the_most_spin_Å": 3.26, "neighbours": "1 F at 2.06 Å and 3 C at 2.06 to 2.07 Å", "spin_on_each_atom": {"HSE06": 0.029, "DD-PBE0": 0.029, "r²SCAN": 0.026, "PBEsol": 0.029, "PBEsol on the mesh": 0.029}, "spin_in_its_sphere_in_HSE06": {"p": 0.003, "d": 0.001}, "isotropic_a_MHz": {"HSE06": -1.1, "DD-PBE0": -1.19, "r²SCAN": -0.82, "PBEsol": -1.73, "PBEsol on the mesh": -1.04}, "axial_b_MHz": {"HSE06": -0.59, "DD-PBE0": -0.59, "r²SCAN": -0.56, "PBEsol": -0.6, "PBEsol on the mesh": -0.61}, "principal_values_in_HSE06_MHz": [-2.28, -0.6, -0.42], "axis_of_b_in_HSE06": "-0.11 0.95 0.29", "quadrupole_coupling_eQVzz/h_MHz": {"HSE06": 22.2, "DD-PBE0": 21.8, "r²SCAN": 22.3, "PBEsol": 21.0, "PBEsol on the mesh": 21.1}, "η_in_HSE06": 0.09}, {"nucleus": "²⁹Si", "count": 1, "role": "the one with the most spin in HSE06", "place_Å": "1.93 -1.89 0.63", "neighbours": "3 C at 1.85 to 1.86 Å", "spin_on_each_atom": {"HSE06": 0.446, "DD-PBE0": 0.427, "r²SCAN": 0.452, "PBEsol": 0.368, "PBEsol on the mesh": 0.373}, "spin_in_its_sphere_in_HSE06": {"s": 0.037, "p": 0.183, "d": 0.003}, "isotropic_a_MHz": {"HSE06": -315, "DD-PBE0": -291, "r²SCAN": -366, "PBEsol": -245, "PBEsol on the mesh": -239}, "axial_b_MHz": {"HSE06": -61.1, "DD-PBE0": -58.8, "r²SCAN": -61.3, "PBEsol": -51.2, "PBEsol on the mesh": -52.0}, "principal_values_in_HSE06_MHz": [-437, -254, -253], "axis_of_b_in_HSE06": "0.82 -0.48 0.32"}, {"nucleus": "²⁹Si", "count": 1, "place_Å": "4.84 -1.82 0.52", "from_the_nearest_atom_with_the_most_spin_Å": 2.92, "neighbours": "4 C at 1.88 to 1.89 Å", "spin_on_each_atom": {"HSE06": 0.022, "DD-PBE0": 0.022, "r²SCAN": 0.021, "PBEsol": 0.021, "PBEsol on the mesh": 0.022}, "spin_in_its_sphere_in_HSE06": {"s": 0.004, "p": 0.006, "d": 0.004}, "isotropic_a_MHz": {"HSE06": -35.7, "DD-PBE0": -35.1, "r²SCAN": -37.3, "PBEsol": -33.0, "PBEsol on the mesh": -35.7}, "axial_b_MHz": {"HSE06": -2.46, "DD-PBE0": -2.38, "r²SCAN": -2.56, "PBEsol": -2.13, "PBEsol on the mesh": -2.29}, "principal_values_in_HSE06_MHz": [-40.6, -33.6, -32.9], "axis_of_b_in_HSE06": "-0.56 0.67 -0.49"}, {"nucleus": "²⁹Si", "count": 1, "place_Å": "3.30 -2.72 3.07", "from_the_nearest_atom_with_the_most_spin_Å": 2.92, "neighbours": "4 C at 1.87 to 1.89 Å", "spin_on_each_atom": {"HSE06": 0.023, "DD-PBE0": 0.023, "r²SCAN": 0.022, "PBEsol": 0.022, "PBEsol on the mesh": 0.023}, "spin_in_its_sphere_in_HSE06": {"s": 0.003, "p": 0.005, "d": 0.005}, "isotropic_a_MHz": {"HSE06": -29.3, "DD-PBE0": -28.1, "r²SCAN": -30.4, "PBEsol": -24.4, "PBEsol on the mesh": -25.9}, "axial_b_MHz": {"HSE06": -2.51, "DD-PBE0": -2.41, "r²SCAN": -2.62, "PBEsol": -2.07, "PBEsol on the mesh": -2.16}, "principal_values_in_HSE06_MHz": [-34.3, -27.3, -26.2], "axis_of_b_in_HSE06": "0.86 -0.51 -0.04"}, {"nucleus": "²⁹Si", "count": 1, "place_Å": "3.29 -4.48 0.52", "from_the_nearest_atom_with_the_most_spin_Å": 2.93, "neighbours": "4 C at 1.86 to 1.89 Å", "spin_on_each_atom": {"HSE06": 0.019, "DD-PBE0": 0.019, "r²SCAN": 0.018, "PBEsol": 0.019, "PBEsol on the mesh": 0.018}, "spin_in_its_sphere_in_HSE06": {"s": 0.003, "p": 0.004, "d": 0.005}, "isotropic_a_MHz": {"HSE06": -22.7, "DD-PBE0": -21.7, "r²SCAN": -23.2, "PBEsol": -18.7, "PBEsol on the mesh": -21.0}, "axial_b_MHz": {"HSE06": -1.9, "DD-PBE0": -1.83, "r²SCAN": -1.96, "PBEsol": -1.59, "PBEsol on the mesh": -1.62}, "principal_values_in_HSE06_MHz": [-26.5, -21.2, -20.4], "axis_of_b_in_HSE06": "0.85 -0.18 0.49"}, {"nucleus": "¹³C", "count": 1, "place_Å": "1.77 -1.82 2.47", "from_the_nearest_atom_with_the_most_spin_Å": 1.85, "neighbours": "4 Si at 1.85 to 1.90 Å", "spin_on_each_atom": {"HSE06": 0.05, "DD-PBE0": 0.05, "r²SCAN": 0.048, "PBEsol": 0.048, "PBEsol on the mesh": 0.048}, "spin_in_its_sphere_in_HSE06": {"s": 0.002, "p": 0.018}, "isotropic_a_MHz": {"HSE06": 13.5, "DD-PBE0": 11.7, "r²SCAN": 18.3, "PBEsol": 7.15, "PBEsol on the mesh": 8.79}, "core's_part_of_a_in_HSE06_MHz": -3.78, "axial_b_MHz": {"HSE06": 4.77, "DD-PBE0": 4.75, "r²SCAN": 4.91, "PBEsol": 4.51, "PBEsol on the mesh": 4.34}, "principal_values_in_HSE06_MHz": [23.0, 8.83, 8.65], "axis_of_b_in_HSE06": "0.50 -0.35 0.79"}, {"nucleus": "²⁹Si", "count": 1, "place_Å": "0.21 -4.47 0.52", "from_the_nearest_atom_with_the_most_spin_Å": 3.11, "neighbours": "4 C at 1.87 to 1.90 Å", "spin_on_each_atom": {"HSE06": 0.008, "DD-PBE0": 0.009, "r²SCAN": 0.008, "PBEsol": 0.011, "PBEsol on the mesh": 0.009}, "spin_in_its_sphere_in_HSE06": {"s": 0.002, "p": 0.003}, "isotropic_a_MHz": {"HSE06": -18.3, "DD-PBE0": -19.2, "r²SCAN": -19.7, "PBEsol": -21.4, "PBEsol on the mesh": -21.7}, "axial_b_MHz": {"HSE06": -1.03, "DD-PBE0": -1.07, "r²SCAN": -1.1, "PBEsol": -1.14, "PBEsol on the mesh": -1.12}, "principal_values_in_HSE06_MHz": [-20.4, -17.6, -17.0], "axis_of_b_in_HSE06": "-0.12 -0.68 0.72"}], "agreement_between_methods": {"about": "Each is against HSE06. The overlap is 1 − Σ|s − s′|/Σ(|s| + |s′|) over all atoms, and is 1 where their spins are the same. The counts and the mean are over the shells above that have a principal value of 5 MHz or more in HSE06, and the mean is of the changes' sizes, in the principal value whose axis lies nearest to that of HSE06's largest.", "DD-PBE0": {"overlap_of_the_atoms'_spins": 0.98, "shells_with_the_same_sign_of_a": "7 of 7", "same_strongest_shell": true, "mean_change_in_the_largest_principal_value_percent": 4}, "r²SCAN": {"overlap_of_the_atoms'_spins": 0.98, "shells_with_the_same_sign_of_a": "7 of 7", "same_strongest_shell": true, "mean_change_in_the_largest_principal_value_percent": 7}, "PBEsol": {"overlap_of_the_atoms'_spins": 0.91, "shells_with_the_same_sign_of_a": "7 of 7", "same_strongest_shell": true, "mean_change_in_the_largest_principal_value_percent": 16}}, "host_crystal": {"space_group": "P6_3mc", "primitive_cell_Å": ["3.0779 0.0000 0.0000", "-1.5390 2.6655 0.0000", "0.0000 0.0000 10.0772"], "supercell_matrix": [[0, 4, 0], [2, -1, -1], [-5, -2, 0]], "nearest_image_Å": 12.3}, "run_times": ["a rough start in PBEsol or PBEsol+U, an HSE06 relaxation, and the couplings in HSE06 and then in the three other methods, and in PBEsol on a mesh, in VASP (160 atoms): 2,769 s on 16 vCPUs (Intel Xeon)."]}